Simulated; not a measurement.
{"formula": "TlCoSbCl6", "space_group": "P312", "property": "refractive index and optical absorption", "method": {"name": "r²SCAN+U+rVV10 by independent particles, moved to HSE06's gap, without excitons, local fields, phonons or spin–orbit coupling", "program": "dft", "known_error": "We have no test on magnets, and in our tests on 54 other crystals with direct gaps over 1.2 eV, it missed the refractive index measured below the gap by 3% on average."}, "notes": ["In a magnet one shift for all transitions is crude, and those within an ion's own shell, which colour many such crystals, are missing. If p, d or f levels of Tl and Sb form a band edge, spin–orbit coupling mixes them, which can brighten a weak or forbidden transition, though not one that parity forbids, and can shrink the spread between polarisations.", "The onsets share the error of HSE06's gap. In our tests on 44 magnetic insulators of 3d metals, HSE06 missed the measured gap, mostly an edge of absorption, by 0.7 eV on average, and was usually too wide.", "Coordinates of k are in the reciprocal axes of the conventional cell.", "The remaining notes are on the crystal's structure and ground state.", "In our tests on five chlorides and bromides, the gap in r²SCAN with a U was up to 1.5 eV too narrow.", "r²SCAN+U+rVV10 can choose the wrong magnetic order, or give one to a crystal that really has none."], "caution": "Some of these results are doubtful; see the notes after them.", "values": {"refractive_index_at_long_wavelengths": 1.98, "electronic_permittivity": 3.92, "refractive_index_at_589_nm": 2.05, "refractive_index_at_589_nm_by_polarisation": {"across c": 2.07, "along c": 2.03}, "birefringence_at_long_wavelengths": 0.03, "birefringence_at_589_nm": 0.034, "abbe_number": 17, "onset_of_direct_absorption_at_1_per_μm_eV": 3.42, "onset_above_band_gap_eV": 0.21, "onset_of_direct_absorption_at_10_per_μm_eV": 4.47, "direct_absorption_at_589_nm_per_μm": 0, "efficiency_of_an_ideal_solar_cell_0.5_μm_thick_by_direct_absorption_percent": 1.1}, "structure": {"cell": {"a": 6.645, "c": 6.861}, "sites": [["Tl", "1a", 0, 0, 0], ["Co", "1d", "1/3", "2/3", 0.5], ["Sb", "1f", "2/3", "1/3", 0.5], ["Cl", "6l", 0.0227, 0.3772, 0.7099]], "relaxed_in": "r²SCAN+U+rVV10 (U = 2.3 eV on Co)", "starting_structure": "a calculated one from the Alexandria database"}, "ground_state": {"method": "r²SCAN+U+rVV10", "program": "dft", "energy_above_hull_meV_per_atom": 60, "magnetic_order": "ferromagnetic", "kind_of_order_is_decided_in_this_method": false}, "notes_on_the_results": {"notes": ["Every transition is moved up by 0.91 eV, which makes the least direct gap 3.42 eV, as in HSE06. The band gap in HSE06 is 3.21 eV, and without a phonon or the flip of a spin nothing is absorbed between the two.", "The transition across r²SCAN+U+rVV10's least direct gap, at a point near k = (0.32, 0.32, 0.17), is weak: its Kane energy 2|p|²/m is 0.21 eV, as a mean over polarisations (0.31 across c and 0.00 along c). The first transition at that point whose mean Kane energy is 1 eV or more lies 0.96 eV higher.", "Some polarisation reaches 1 per μm at 3.42 eV, but from 3.70 to 3.94 eV none does, and only at 4.08 eV do they all. By axis, it is first reached at 3.42 eV across c and 3.94 eV along c. In between, the strongest absorption falls back to 0.05 per μm, at 3.90 eV.", "Up to 10 eV, the mean ε₂, smoothed by 0.1 eV, has peaks of 5.6 at 5.1 eV, 6.0 at 7.1 eV and 2.1 at 9.2 eV.", "A weaker band lies below the main absorption, and the onset at 1 per μm may be either's.", "The remaining notes are on the crystal's structure and ground state.", "The magnetic order is undecided, since the lowest states are too close to rank with confidence.", "The gap depends on the order: in r²SCAN+U+rVV10 and on the same k-points, another state, with opposed spins and no net moment, has a gap that is 0.06 eV wider."]}, "run_times": {"this_property": ["HSE06 single point with band energies (9 atoms, 48 k-points, bands at 5 k-points, spin-polarised): 58 s on 16 vCPUs (Intel Xeon).", "r²SCAN+U+rVV10 single point with independent-particle optics (9 atoms, 192 k-points, 97 bands, k·p interpolation between the k-points, spin-polarised): 41 s on 16 vCPUs (Intel Xeon).", "r²SCAN+U+rVV10 single point with independent-particle optics (9 atoms, 192 k-points, 1 k-point for the optics, 25 empty bands, spin-polarised): 35 s on 16 vCPUs (Intel Xeon).", "Together these used 36 vCPU-minutes."]}}